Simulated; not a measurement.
{"material": "amorphous Dy₀.₇Zr₀.₃O₁.₄₁N₀.₁₆ on InSb", "family": "amorphous insulators on silicon, germanium and other cubic channels", "design": {"channel": "InSb", "host": "Dy", "guest": "Zr", "share": 0.3, "nitrogen": 0.1}, "what": "one periodic stack of amorphous Dy₀.₇Zr₀.₃O₁.₄₁N₀.₁₆ and InSb(001), with two interfaces", "formula": "Dy47In48Zr20N11O106Sb40", "method": "A stack is periodic, with two abrupt interfaces on InSb(001), and has no native oxide, interlayer, hydrogen or fixed charge. Both of the channel's faces end in In. The insulator has just enough extra anions to take the electrons of the faces' cut bonds. The insulator was melted and quenched between the faces by the learned potential PET-MAD, with every mass set to 25 u, under restraints that keep the channel whole, its back bonds free of anions, the anions apart and the film unpolarised. Then r²SCAN relaxed it for up to about eight steps at one k-point, with the channel's inner planes held, and lined up the two sides by the potentials at their atoms. The insulator's edges are medians over 6 cells of the glass alone, which PET-MAD quenched and r²SCAN relaxed. They are from PBE0 with 1/ε∞ of exact exchange, in one snapshot of PET-MAD's zero-point and 300 K vibrations. The channel's edges are HSE06's at r²SCAN's lattice, with the valence edge raised as spin–orbit coupling raises r²SCAN's. The code is our DFT code, but for the channel's lattice and spin–orbit shift and the glass's ε∞, which are VASP's.", "check_against_measurements": {"summary": "This method failed its check, against internal photoemission from one group on 12 channels and photoemission from seven groups on silicon. Between channels, a change in the insulator's conduction edge over the channel's valence edge was 0.68 eV off (root mean square), where 0.5 was allowed and predicting no change gives 0.70. A change of insulator was 0.69 eV off for electrons, against 0.64, and 0.87 for holes, against 0.92. Without silica, both were about twice as far off as predicting no change. Against internal photoemission, the conduction edges of insulators other than silica lay 0.5 eV too low on silicon, on average, and 0.5 eV too high on germanium. Barriers for holes were 0.7 eV too high on average, and Al₂O₃'s and HfO₂'s on silicon 0.9 to 2.3 eV too high. Nine of the alloy channels weren't compared, SiGe among them. The channel's gap, which the barrier for electrons subtracts, is unchecked, as are the density, the permittivity and the bonds.", "properties": {}}, "known_limit": "Where our DFT code holds a lanthanide's 4f shell in the core, it uses pslibrary's PAW files with an added f projector. That projector was set by agreement with VASP, so a repeat in VASP isn't wholly independent.", "caveats": ["The potential feels no long-range field, and it sets where the ions near the interface end up, and so the interface's dipole. Melting eight pairs again in r²SCAN moved their mean barriers by up to 0.7 eV, and the standard errors leave that out.", "A stack has a gap if r²SCAN gives it over 0.3 eV at its one k-point. The others are averaged in, and the mean is unsound if they are the majority.", "The learned potential treated Dy as Y. DFT has Dy with its 4f shell in the core, so the edges leave out any 4f levels.", "By our own rule, a cell is partly crystallised if its cations' strongest Bragg peak is over half a perfect crystal's. Glassy ones have 0.15 to 0.4 of it, and some lie between.", "The hybrid's gaps of these glasses can miss those of real films by about 2 eV either way. Silica's is 9.9 eV against a measured 8.9 (Afanas'ev and Stesmans, 2000)."], "caution": "Some of these results are doubtful; see the notes after them.", "this_stack": {"electron_barrier_ev": 3.016, "hole_barrier_ev": 1.591, "r2scan_gap_at_one_k_point_ev": 1.001}, "mean_of_all_stacks": {"electron_barrier_ev": 2.885, "hole_barrier_ev": 1.721, "percent_with_a_gap": 80.0}, "partly_crystallised": false, "strongest_bragg_peak_of_the_cations": 0.204, "mean_atom_of_the_channel_faces": {"bonds_to_insulator_anions": 2.062, "bonds_to_insulator_cations": 0.188, "bonds_along_the_face": 0.0, "share_with_under_four_bonds": 0.0}, "largest_force_left_ev_angstrom": 0.095, "quench_ps": 13.8, "structure_from_learned_potential": {"lattice_angstrom": [[13.113, 0.0, 0.0], [0.0, 13.113, 0.0], [0.0, 0.0, 34.109]], "sites_fractional": [["In", 0.0231, 0.0437, 0.4832], ["In", 0.2542, 0.2344, 0.466], ["In", 0.0267, 0.5434, 0.4957], ["In", 0.2187, 0.7432, 0.4743], ["In", 0.5284, 0.0314, 0.4818], ["In", 0.7189, 0.2486, 0.48], ["In", 0.535, 0.5365, 0.484], ["In", 0.7308, 0.7198, 0.4886], ["Sb", 0.1225, 0.3909, 0.4391], ["Sb", 0.3919, 0.1168, 0.4264], ["Sb", 0.1152, 0.8926, 0.4324], ["Sb", 0.3791, 0.6318, 0.4372], ["Sb", 0.6218, 0.3893, 0.4309], ["Sb", 0.8699, 0.1358, 0.4368], ["Sb", 0.6294, 0.8716, 0.4389], ["Sb", 0.8791, 0.6222, 0.4386], ["In", 0.0045, 0.2589, 0.3876], ["In", 0.2502, 0.9986, 0.3827], ["In", 0.9952, 0.7486, 0.3863], ["In", 0.2522, 0.5018, 0.3871], ["In", 0.5059, 0.2574, 0.3824], ["In", 0.7501, 0.9975, 0.3872], ["In", 0.5028, 0.7556, 0.3865], ["In", 0.7589, 0.506, 0.3849], ["Sb", 0.125, 0.125, 0.3364], ["Sb", 0.375, 0.375, 0.3364], ["Sb", 0.125, 0.625, 0.3364], ["Sb", 0.375, 0.875, 0.3364], ["Sb", 0.625, 0.125, 0.3364], ["Sb", 0.875, 0.375, 0.3364], ["Sb", 0.625, 0.625, 0.3364], ["Sb", 0.875, 0.875, 0.3364], ["In", 0.0, 0.0, 0.2883], ["In", 0.25, 0.25, 0.2883], ["In", 0.0, 0.5, 0.2883], ["In", 0.25, 0.75, 0.2883], ["In", 0.5, 0.0, 0.2883], ["In", 0.75, 0.25, 0.2883], ["In", 0.5, 0.5, 0.2883], ["In", 0.75, 0.75, 0.2883], ["Sb", 0.125, 0.375, 0.2403], ["Sb", 0.375, 0.125, 0.2403], ["Sb", 0.125, 0.875, 0.2403], ["Sb", 0.375, 0.625, 0.2403], ["Sb", 0.625, 0.375, 0.2403], ["Sb", 0.875, 0.125, 0.2403], ["Sb", 0.625, 0.875, 0.2403], ["Sb", 0.875, 0.625, 0.2403], ["In", 0.0, 0.25, 0.1922], ["In", 0.25, 0.0, 0.1922], ["In", 0.0, 0.75, 0.1922], ["In", 0.25, 0.5, 0.1922], ["In", 0.5, 0.25, 0.1922], ["In", 0.75, 0.0, 0.1922], ["In", 0.5, 0.75, 0.1922], ["In", 0.75, 0.5, 0.1922], ["Sb", 0.125, 0.125, 0.1442], ["Sb", 0.375, 0.375, 0.1442], ["Sb", 0.125, 0.625, 0.1442], ["Sb", 0.375, 0.875, 0.1442], ["Sb", 0.625, 0.125, 0.1442], ["Sb", 0.875, 0.375, 0.1442], ["Sb", 0.625, 0.625, 0.1442], ["Sb", 0.875, 0.875, 0.1442], ["In", 0.0113, 0.9848, 0.0981], ["In", 0.2511, 0.25, 0.0952], ["In", 0.9983, 0.4973, 0.0926], ["In", 0.26, 0.7413, 0.0948], ["In", 0.4966, 0.0013, 0.0963], ["In", 0.7431, 0.261, 0.0967], ["In", 0.4983, 0.5014, 0.0955], ["In", 0.7619, 0.7398, 0.0937], ["Sb", 0.1313, 0.3706, 0.0417], ["Sb", 0.375, 0.1261, 0.0457], ["Sb", 0.1157, 0.8443, 0.0488], ["Sb", 0.3871, 0.6231, 0.0401], ["Sb", 0.6275, 0.3912, 0.0454], ["Sb", 0.8792, 0.1218, 0.0579], ["Sb", 0.6179, 0.8627, 0.0511], ["Sb", 0.8712, 0.6078, 0.0385], ["In", 0.0216, 0.2071, 0.0066], ["In", 0.2262, 0.9944, 0.0124], ["In", 0.0186, 0.7068, 0.9884], ["In", 0.2536, 0.5031, 0.9918], ["In", 0.517, 0.2508, 0.0009], ["In", 0.7143, 0.0315, 0.0192], ["In", 0.5244, 0.7425, 0.9897], ["In", 0.7017, 0.536, 0.985], ["O", 0.6057, 0.1627, 0.6369], ["O", 0.0554, 0.6016, 0.6538], ["O", 0.6378, 0.0696, 0.7139], ["N", 0.4732, 0.7608, 0.6118], ["O", 0.3571, 0.5488, 0.8117], ["O", 0.2615, 0.6382, 0.8775], ["O", 0.9876, 0.2172, 0.5588], ["O", 0.8019, 0.5894, 0.8914], ["Dy", 0.699, 0.6206, 0.7058], ["O", 0.1534, 0.2281, 0.9004], ["O", 0.0995, 0.9564, 0.6298], ["Zr", 0.8268, 0.7975, 0.6431], ["O", 0.4609, 0.7817, 0.7883], ["Dy", 0.5816, 0.009, 0.8541], ["Dy", 0.3636, 0.3887, 0.5586], ["Dy", 0.6416, 0.6608, 0.8883], ["O", 0.6018, 0.9063, 0.7561], ["O", 0.6665, 0.107, 0.8132], ["O", 0.9007, 0.0261, 0.8201], ["O", 0.4152, 0.0892, 0.7304], ["O", 0.4332, 0.9437, 0.8813], ["O", 0.7993, 0.7911, 0.8979], ["N", 0.2494, 0.3114, 0.747], ["Dy", 0.811, 0.4274, 0.895], ["O", 0.5117, 0.4302, 0.5299], ["Dy", 0.9974, 0.475, 0.8279], ["O", 0.0996, 0.4913, 0.7148], ["O", 0.6985, 0.4189, 0.9443], ["Dy", 0.9338, 0.7627, 0.7762], ["Dy", 0.9521, 0.9961, 0.96], ["Dy", 0.9187, 0.5625, 0.6155], ["O", 0.6228, 0.3497, 0.6054], ["Zr", 0.9458, 0.0741, 0.7699], ["Dy", 0.1765, 0.9478, 0.5744], ["O", 0.1741, 0.0582, 0.7026], ["O", 0.6794, 0.6518, 0.8228], ["Dy", 0.3226, 0.0323, 0.8417], ["O", 0.9971, 0.1323, 0.6509], ["O", 0.0195, 0.9247, 0.7543], ["Dy", 0.8392, 0.3416, 0.7461], ["O", 0.0389, 0.6885, 0.7345], ["Zr", 0.0909, 0.8982, 0.8558], ["O", 0.1005, 0.0761, 0.9815], ["Dy", 0.9384, 0.0736, 0.5907], ["Dy", 0.4897, 0.0738, 0.6743], ["O", 0.4671, 0.0345, 0.8069], ["Zr", 0.6137, 0.7763, 0.7903], ["O", 0.3106, 0.8144, 0.5375], ["Dy", 0.7386, 0.3936, 0.6531], ["O", 0.462, 0.2939, 0.9459], ["Zr", 0.9581, 0.565, 0.7135], ["Dy", 0.2315, 0.683, 0.5628], ["Zr", 0.6429, 0.4636, 0.5626], ["N", 0.6563, 0.6804, 0.9618], ["O", 0.6219, 0.4866, 0.682], ["Dy", 0.1803, 0.049, 0.9197], ["Dy", 0.7732, 0.8156, 0.9587], ["O", 0.0871, 0.1326, 0.7784], ["O", 0.5899, 0.6594, 0.7506], ["O", 0.9348, 0.1876, 0.953], ["O", 0.4624, 0.8513, 0.9535], ["O", 0.1922, 0.3687, 0.57], ["O", 0.9633, 0.208, 0.8638], ["N", 0.2769, 0.1984, 0.8203], ["O", 0.9288, 0.7233, 0.603], ["N", 0.6485, 0.6049, 0.5231], ["Zr", 0.7273, 0.9321, 0.723], ["Zr", 0.108, 0.3739, 0.7528], ["O", 0.0351, 0.9536, 0.9093], ["N", 0.1225, 0.6619, 0.5115], ["O", 0.5658, 0.0992, 0.9082], ["Dy", 0.7128, 0.1302, 0.93], ["O", 0.642, 0.8545, 0.8423], ["O", 0.4878, 0.2929, 0.6909], ["O", 0.7315, 0.9536, 0.6598], ["O", 0.3326, 0.9475, 0.604], ["O", 0.0199, 0.979, 0.5406], ["O", 0.1329, 0.785, 0.8143], ["O", 0.0704, 0.33, 0.8096], ["O", 0.2597, 0.4461, 0.9333], ["O", 0.2439, 0.6992, 0.628], ["O", 0.7067, 0.4607, 0.7559], ["Dy", 0.1258, 0.5583, 0.9134], ["Zr", 0.0095, 0.2736, 0.9104], ["N", 0.6926, 0.7769, 0.6072], ["N", 0.151, 0.3009, 0.659], ["O", 0.8577, 0.2002, 0.7793], ["Dy", 0.4006, 0.5804, 0.6325], ["O", 0.9497, 0.8197, 0.8447], ["O", 0.8021, 0.8263, 0.5246], ["O", 0.561, 0.96, 0.6051], ["O", 0.947, 0.8429, 0.6744], ["Zr", 0.4362, 0.8782, 0.5656], ["N", 0.195, 0.1206, 0.5814], ["O", 0.9558, 0.4935, 0.5463], ["Dy", 0.3658, 0.8025, 0.9027], ["Dy", 0.1983, 0.6311, 0.7014], ["O", 0.8369, 0.2586, 0.6317], ["O", 0.2731, 0.5078, 0.6677], ["O", 0.9404, 0.4708, 0.7635], ["O", 0.8222, 0.4314, 0.8296], ["O", 0.4396, 0.0103, 0.5324], ["Dy", 0.8032, 0.1701, 0.8393], ["O", 0.9259, 0.8403, 0.9782], ["Dy", 0.4067, 0.5458, 0.872], ["O", 0.779, 0.9887, 0.9627], ["O", 0.1478, 0.6143, 0.9747], ["O", 0.8582, 0.0367, 0.7187], ["N", 0.9866, 0.4238, 0.8996], ["Zr", 0.5883, 0.8523, 0.6453], ["Dy", 0.3286, 0.3685, 0.6942], ["Zr", 0.2036, 0.6322, 0.818], ["O", 0.758, 0.0375, 0.8803], ["O", 0.3781, 0.6798, 0.6926], ["O", 0.3299, 0.1176, 0.9043], ["O", 0.6225, 0.1331, 0.9876], ["O", 0.8379, 0.6428, 0.6654], ["Dy", 0.366, 0.1226, 0.571], ["O", 0.2544, 0.6871, 0.7621], ["Zr", 0.5712, 0.3874, 0.7315], ["O", 0.7141, 0.2856, 0.705], ["O", 0.9981, 0.6755, 0.9272], ["O", 0.3028, 0.2454, 0.5257], ["Zr", 0.4967, 0.2853, 0.6313], ["Dy", 0.441, 0.0213, 0.9385], ["O", 0.5675, 0.8245, 0.5398], ["O", 0.4127, 0.3694, 0.8666], ["Zr", 0.9917, 0.291, 0.6627], ["Dy", 0.1704, 0.8458, 0.7555], ["Dy", 0.8911, 0.3518, 0.5685], ["Dy", 0.6519, 0.1953, 0.5702], ["Dy", 0.1571, 0.4453, 0.6253], ["O", 0.7358, 0.3226, 0.537], ["O", 0.774, 0.0851, 0.5767], ["N", 0.525, 0.3045, 0.7781], ["O", 0.78, 0.4762, 0.5955], ["Dy", 0.3715, 0.3545, 0.798], ["O", 0.1416, 0.0433, 0.8501], ["O", 0.1316, 0.1558, 0.494], ["Dy", 0.5747, 0.3532, 0.9021], ["Dy", 0.0241, 0.9867, 0.6874], ["O", 0.2275, 0.8888, 0.8804], ["Dy", 0.7477, 0.1367, 0.6705], ["O", 0.4772, 0.2405, 0.5734], ["O", 0.3953, 0.397, 0.6241], ["O", 0.8802, 0.4389, 0.6853], ["O", 0.3234, 0.5481, 0.5761], ["O", 0.4688, 0.9064, 0.6843], ["O", 0.4313, 0.4636, 0.7354], ["Dy", 0.0777, 0.772, 0.6395], ["Zr", 0.7755, 0.5531, 0.797], ["O", 0.2761, 0.9622, 0.7792], ["Dy", 0.3193, 0.2891, 0.9078], ["O", 0.727, 0.268, 0.8889], ["Zr", 0.5924, 0.6988, 0.5747], ["Zr", 0.1431, 0.2324, 0.5483], ["Zr", 0.9165, 0.6856, 0.8782], ["O", 0.9937, 0.2874, 0.7223], ["Dy", 0.1947, 0.1393, 0.6472], ["Dy", 0.2513, 0.1303, 0.7525], ["O", 0.1878, 0.8121, 0.6917], ["Dy", 0.8036, 0.9047, 0.8462], ["O", 0.8716, 0.91, 0.5964], ["O", 0.3756, 0.1636, 0.6383], ["O", 0.0675, 0.6101, 0.8569], ["O", 0.1453, 0.508, 0.7947], ["Zr", 0.1264, 0.1968, 0.8315], ["Dy", 0.9546, 0.8175, 0.5509], ["Dy", 0.4208, 0.6317, 0.755], ["O", 0.6276, 0.1367, 0.5083], ["O", 0.1099, 0.7967, 0.5775], ["O", 0.8312, 0.6363, 0.7468], ["O", 0.2834, 0.9665, 0.9576], ["O", 0.993, 0.4042, 0.6188], ["Dy", 0.3351, 0.8183, 0.657], ["O", 0.7872, 0.8506, 0.7739], ["O", 0.4766, 0.6926, 0.8863], ["Dy", 0.5599, 0.1433, 0.7686], ["O", 0.5748, 0.5071, 0.884], ["Dy", 0.7171, 0.9242, 0.5678], ["Dy", 0.4338, 0.9293, 0.7569], ["O", 0.6952, 0.7918, 0.6911], ["O", 0.5604, 0.5563, 0.5978], ["O", 0.9005, 0.6313, 0.8192]]}, "structure_after_r2scan": {"lattice_angstrom": [[13.113, 0.0, 0.0], [0.0, 13.113, 0.0], [0.0, 0.0, 34.109]], "sites_fractional": [["In", 0.0221, 0.0445, 0.4839], ["In", 0.2529, 0.2349, 0.4664], ["In", 0.0331, 0.5422, 0.4961], ["In", 0.2327, 0.7492, 0.4772], ["In", 0.5273, 0.0322, 0.4824], ["In", 0.7169, 0.2513, 0.4799], ["In", 0.5361, 0.5361, 0.4835], ["In", 0.7264, 0.7234, 0.4895], ["Sb", 0.1243, 0.3909, 0.438], ["Sb", 0.3912, 0.1185, 0.4266], ["Sb", 0.1195, 0.8925, 0.4342], ["Sb", 0.3835, 0.634, 0.436], ["Sb", 0.6226, 0.3914, 0.4299], ["Sb", 0.8694, 0.1372, 0.4373], ["Sb", 0.6285, 0.8744, 0.4387], ["Sb", 0.8798, 0.6257, 0.4401], ["In", 0.0042, 0.2585, 0.3878], ["In", 0.2507, 0.999, 0.3831], ["In", 0.9968, 0.7504, 0.3877], ["In", 0.2539, 0.5038, 0.3872], ["In", 0.5061, 0.2582, 0.3825], ["In", 0.7514, 0.9989, 0.3876], ["In", 0.5053, 0.7583, 0.3858], ["In", 0.7624, 0.5088, 0.3854], ["Sb", 0.125, 0.125, 0.3364], ["Sb", 0.375, 0.375, 0.3364], ["Sb", 0.125, 0.625, 0.3364], ["Sb", 0.375, 0.875, 0.3364], ["Sb", 0.625, 0.125, 0.3364], ["Sb", 0.875, 0.375, 0.3364], ["Sb", 0.625, 0.625, 0.3364], ["Sb", 0.875, 0.875, 0.3364], ["In", 0.0, 0.0, 0.2883], ["In", 0.25, 0.25, 0.2883], ["In", 0.0, 0.5, 0.2883], ["In", 0.25, 0.75, 0.2883], ["In", 0.5, 0.0, 0.2883], ["In", 0.75, 0.25, 0.2883], ["In", 0.5, 0.5, 0.2883], ["In", 0.75, 0.75, 0.2883], ["Sb", 0.125, 0.375, 0.2403], ["Sb", 0.375, 0.125, 0.2403], ["Sb", 0.125, 0.875, 0.2403], ["Sb", 0.375, 0.625, 0.2403], ["Sb", 0.625, 0.375, 0.2403], ["Sb", 0.875, 0.125, 0.2403], ["Sb", 0.625, 0.875, 0.2403], ["Sb", 0.875, 0.625, 0.2403], ["In", 0.0, 0.25, 0.1922], ["In", 0.25, 0.0, 0.1922], ["In", 0.0, 0.75, 0.1922], ["In", 0.25, 0.5, 0.1922], ["In", 0.5, 0.25, 0.1922], ["In", 0.75, 0.0, 0.1922], ["In", 0.5, 0.75, 0.1922], ["In", 0.75, 0.5, 0.1922], ["Sb", 0.125, 0.125, 0.1442], ["Sb", 0.375, 0.375, 0.1442], ["Sb", 0.125, 0.625, 0.1442], ["Sb", 0.375, 0.875, 0.1442], ["Sb", 0.625, 0.125, 0.1442], ["Sb", 0.875, 0.375, 0.1442], ["Sb", 0.625, 0.625, 0.1442], ["Sb", 0.875, 0.875, 0.1442], ["In", 0.0084, 0.9865, 0.0974], ["In", 0.2491, 0.2518, 0.0956], ["In", 0.996, 0.4986, 0.0919], ["In", 0.2585, 0.742, 0.0936], ["In", 0.4949, 0.0025, 0.0964], ["In", 0.743, 0.2613, 0.0963], ["In", 0.4986, 0.5005, 0.0939], ["In", 0.7613, 0.7405, 0.0932], ["Sb", 0.1251, 0.3664, 0.0421], ["Sb", 0.372, 0.1276, 0.0464], ["Sb", 0.1121, 0.8449, 0.0478], ["Sb", 0.3836, 0.6219, 0.0387], ["Sb", 0.6267, 0.3871, 0.0434], ["Sb", 0.8714, 0.1185, 0.0562], ["Sb", 0.6142, 0.8625, 0.0514], ["Sb", 0.8673, 0.6078, 0.0379], ["In", 0.0142, 0.2046, 0.0053], ["In", 0.2241, 0.9962, 0.0118], ["In", 0.0151, 0.7067, 0.9866], ["In", 0.2445, 0.4988, 0.9921], ["In", 0.5119, 0.2472, 0.9989], ["In", 0.7071, 0.0288, 0.0161], ["In", 0.5229, 0.7443, 0.9888], ["In", 0.6949, 0.5348, 0.9824], ["O", 0.6033, 0.1631, 0.6354], ["O", 0.0525, 0.6025, 0.654], ["O", 0.6335, 0.0697, 0.7118], ["N", 0.4688, 0.7582, 0.6115], ["O", 0.3545, 0.5481, 0.8097], ["O", 0.2579, 0.6298, 0.8767], ["O", 0.9848, 0.2188, 0.5578], ["O", 0.7996, 0.5875, 0.8915], ["Dy", 0.6984, 0.6163, 0.7058], ["O", 0.1494, 0.224, 0.8991], ["O", 0.0989, 0.9529, 0.6294], ["Zr", 0.8225, 0.7986, 0.6444], ["O", 0.4579, 0.7813, 0.7866], ["Dy", 0.5782, 0.008, 0.8514], ["Dy", 0.3627, 0.3894, 0.5582], ["Dy", 0.6393, 0.6615, 0.886], ["O", 0.5973, 0.9084, 0.7554], ["O", 0.6639, 0.1038, 0.8099], ["O", 0.896, 0.0263, 0.819], ["O", 0.4121, 0.0881, 0.7282], ["O", 0.4312, 0.9446, 0.88], ["O", 0.796, 0.7898, 0.8962], ["N", 0.2464, 0.3106, 0.7456], ["Dy", 0.8077, 0.425, 0.8939], ["O", 0.5106, 0.4303, 0.5287], ["Dy", 0.994, 0.4721, 0.8273], ["O", 0.0974, 0.4918, 0.7148], ["O", 0.691, 0.4163, 0.9427], ["Dy", 0.9299, 0.7625, 0.7759], ["Dy", 0.9488, 0.9957, 0.9588], ["Dy", 0.9131, 0.5638, 0.618], ["O", 0.6201, 0.3496, 0.6044], ["Zr", 0.9426, 0.0727, 0.7688], ["Dy", 0.1716, 0.9475, 0.574], ["O", 0.1728, 0.0568, 0.7013], ["O", 0.6771, 0.6515, 0.8215], ["Dy", 0.3195, 0.0333, 0.8402], ["O", 0.9986, 0.1313, 0.6494], ["O", 0.0161, 0.9231, 0.754], ["Dy", 0.8359, 0.341, 0.7447], ["O", 0.0361, 0.6893, 0.7351], ["Zr", 0.0887, 0.896, 0.8555], ["O", 0.0965, 0.0753, 0.9805], ["Dy", 0.9323, 0.0782, 0.5901], ["Dy", 0.4879, 0.0695, 0.6719], ["O", 0.4625, 0.0358, 0.8049], ["Zr", 0.611, 0.7762, 0.7886], ["O", 0.3099, 0.8125, 0.5352], ["Dy", 0.7357, 0.3907, 0.6526], ["O", 0.4579, 0.2926, 0.9442], ["Zr", 0.9566, 0.5655, 0.7141], ["Dy", 0.2314, 0.6828, 0.5631], ["Zr", 0.6412, 0.464, 0.5624], ["N", 0.6525, 0.6802, 0.9602], ["O", 0.6185, 0.4853, 0.6807], ["Dy", 0.1786, 0.0467, 0.9187], ["Dy", 0.77, 0.8154, 0.9563], ["O", 0.0839, 0.1313, 0.7769], ["O", 0.5866, 0.658, 0.7496], ["O", 0.9297, 0.1872, 0.952], ["O", 0.4629, 0.853, 0.952], ["O", 0.1894, 0.3704, 0.5682], ["O", 0.9574, 0.2076, 0.8624], ["N", 0.2734, 0.1976, 0.8196], ["O", 0.9238, 0.7244, 0.6032], ["N", 0.6464, 0.6065, 0.5225], ["Zr", 0.723, 0.9329, 0.7226], ["Zr", 0.1055, 0.3729, 0.7522], ["O", 0.0309, 0.9534, 0.9084], ["N", 0.1358, 0.6546, 0.5096], ["O", 0.5618, 0.1037, 0.904], ["Dy", 0.7078, 0.13, 0.9273], ["O", 0.6384, 0.8525, 0.8411], ["O", 0.4854, 0.2939, 0.6901], ["O", 0.7255, 0.9505, 0.6591], ["O", 0.3273, 0.9443, 0.6033], ["O", 0.0144, 0.9819, 0.5409], ["O", 0.1329, 0.7834, 0.8148], ["O", 0.0697, 0.3286, 0.809], ["O", 0.2494, 0.438, 0.9347], ["O", 0.2381, 0.6984, 0.6279], ["O", 0.7041, 0.4614, 0.754], ["Dy", 0.122, 0.5548, 0.9126], ["Zr", 0.0058, 0.271, 0.909], ["N", 0.6882, 0.7756, 0.608], ["N", 0.1493, 0.3002, 0.6564], ["O", 0.8568, 0.2007, 0.7779], ["Dy", 0.3983, 0.5796, 0.6323], ["O", 0.9473, 0.8182, 0.8436], ["O", 0.7949, 0.8309, 0.5253], ["O", 0.5535, 0.9572, 0.6071], ["O", 0.9455, 0.843, 0.6739], ["Zr", 0.434, 0.8777, 0.5665], ["N", 0.1921, 0.1203, 0.5802], ["O", 0.9584, 0.4944, 0.5456], ["Dy", 0.366, 0.8045, 0.9022], ["Dy", 0.1947, 0.6309, 0.7002], ["O", 0.8367, 0.2573, 0.6299], ["O", 0.2699, 0.5071, 0.6666], ["O", 0.9369, 0.4693, 0.7632], ["O", 0.8183, 0.4295, 0.8289], ["O", 0.4404, 0.0101, 0.5328], ["Dy", 0.7986, 0.1698, 0.8372], ["O", 0.9214, 0.8398, 0.9771], ["Dy", 0.4058, 0.5459, 0.8694], ["O", 0.7743, 0.9876, 0.9608], ["O", 0.1428, 0.6115, 0.9743], ["O", 0.855, 0.0363, 0.7172], ["N", 0.9838, 0.4219, 0.8989], ["Zr", 0.5832, 0.8469, 0.6467], ["Dy", 0.3256, 0.3683, 0.693], ["Zr", 0.2, 0.6297, 0.8173], ["O", 0.752, 0.0363, 0.8783], ["O", 0.3733, 0.6799, 0.6916], ["O", 0.3275, 0.1169, 0.9031], ["O", 0.6099, 0.124, 0.984], ["O", 0.8353, 0.647, 0.6663], ["Dy", 0.3638, 0.1235, 0.5697], ["O", 0.2499, 0.6853, 0.7612], ["Zr", 0.5648, 0.3894, 0.7308], ["O", 0.7155, 0.2823, 0.7032], ["O", 0.9968, 0.675, 0.926], ["O", 0.3014, 0.245, 0.5253], ["Zr", 0.4935, 0.2841, 0.6307], ["Dy", 0.4409, 0.0248, 0.9365], ["O", 0.5658, 0.8265, 0.5404], ["O", 0.408, 0.3702, 0.8657], ["Zr", 0.9918, 0.2891, 0.661], ["Dy", 0.1666, 0.8437, 0.7554], ["Dy", 0.8901, 0.3551, 0.5679], ["Dy", 0.6486, 0.1988, 0.5694], ["Dy", 0.1546, 0.4464, 0.6236], ["O", 0.7344, 0.3244, 0.5361], ["O", 0.7683, 0.0864, 0.5768], ["N", 0.5199, 0.3048, 0.7771], ["O", 0.778, 0.4753, 0.595], ["Dy", 0.3665, 0.3546, 0.7968], ["O", 0.1395, 0.0404, 0.8488], ["O", 0.1271, 0.1599, 0.4931], ["Dy", 0.57, 0.3515, 0.8994], ["Dy", 0.0229, 0.9858, 0.6869], ["O", 0.2236, 0.8883, 0.8822], ["Dy", 0.7456, 0.1352, 0.6692], ["O", 0.4744, 0.2422, 0.5723], ["O", 0.393, 0.3966, 0.6231], ["O", 0.8731, 0.4471, 0.6841], ["O", 0.3217, 0.5477, 0.5764], ["O", 0.4627, 0.9034, 0.6843], ["O", 0.427, 0.4647, 0.7339], ["Dy", 0.0739, 0.7714, 0.6383], ["Zr", 0.7725, 0.5515, 0.7963], ["O", 0.2726, 0.9621, 0.7782], ["Dy", 0.3146, 0.2885, 0.9066], ["O", 0.7221, 0.2674, 0.887], ["Zr", 0.5892, 0.699, 0.5746], ["Zr", 0.1403, 0.2333, 0.5482], ["Zr", 0.9143, 0.6834, 0.8769], ["O", 0.9898, 0.2901, 0.72], ["Dy", 0.1928, 0.1378, 0.646], ["Dy", 0.2491, 0.1293, 0.7512], ["O", 0.1826, 0.8111, 0.6914], ["Dy", 0.8001, 0.9034, 0.8445], ["O", 0.8665, 0.9132, 0.5971], ["O", 0.3739, 0.1631, 0.6369], ["O", 0.0634, 0.6081, 0.8561], ["O", 0.1418, 0.5057, 0.7942], ["Zr", 0.1231, 0.1943, 0.8304], ["Dy", 0.946, 0.8222, 0.5525], ["Dy", 0.4165, 0.6327, 0.7537], ["O", 0.6245, 0.1404, 0.5073], ["O", 0.1048, 0.795, 0.5753], ["O", 0.8293, 0.6358, 0.747], ["O", 0.2845, 0.9708, 0.9577], ["O", 0.9903, 0.4059, 0.6186], ["Dy", 0.3284, 0.8185, 0.6572], ["O", 0.7821, 0.8503, 0.7732], ["O", 0.474, 0.693, 0.8844], ["Dy", 0.5545, 0.1427, 0.7662], ["O", 0.5738, 0.5068, 0.8818], ["Dy", 0.7109, 0.9261, 0.57], ["Dy", 0.4293, 0.9284, 0.7552], ["O", 0.6917, 0.7902, 0.6916], ["O", 0.5573, 0.5557, 0.5968], ["O", 0.8974, 0.6296, 0.8187]]}, "definitions": "The barrier for holes is the channel's valence edge less the insulator's, and that for electrons is the insulator's conduction edge less the channel's. By our own rule, the glass's valence edge passes over one filled level for every 20 anions, which in oxides usually puts it 0.2 to 0.7 eV under the highest, and with nitrogen can put it further. Its conduction edge passes over up to as many empty levels that are spread over fewer than ten atoms.", "notes_on_the_results": {"caveats": ["The channel has next to no gap in this calculation, and any that the real one has would lower the barrier for electrons."]}, "run_times": ["r²SCAN and HSE06 on the channel's crystal in our DFT code (8 atoms): 59 s on 16 vCPUs (AMD EPYC).", "melt, quench and vibrations of the glass with PET-MAD, 6 runs (103 atoms): 1,175 to 1,328 s each on 4 vCPUs (Intel Xeon).", "r²SCAN relaxation of the glass in our DFT code, 6 runs (103 atoms): 231 to 883 s each on 16 vCPUs (AMD EPYC, Intel Xeon).", "levels of the glass in our DFT code, once with HSE06 and twice with dielectric-dependent PBE0, 6 runs (103 atoms): 333 to 841 s each on 16 vCPUs (AMD EPYC, Intel Xeon).", "melt and quench of the insulator on the channel with PET-MAD, 10 runs (272 atoms): 705 to 1,383 s each on 16 vCPUs (AMD EPYC, Intel Xeon).", "r²SCAN relaxation of the stack in our DFT code, 10 runs (272 atoms): 564 to 2,180 s each on 16 vCPUs (Intel Xeon)."]}